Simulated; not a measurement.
{"formula": "C4H12N2O8P2Zn2", "space_group": "P-1", "property": "Bader charges", "method": {"name": "r²SCAN+rVV10, with Bader's analysis of the density", "program": "our DFT code", "known_error": "In our tests on over 100 crystals, our DFT code's and VASP's mean charges of an element differed by 0.01 e in the median, and by about 0.3 e at most, in perchlorates, where our DFT code's match a calculation with all the electrons."}, "notes": ["Sites are numbered by element in the order of the structure's list, and are given only where an element's atoms differ by 0.05 e or more.", "A Bader charge is not an oxidation state: in a salt it's usually smaller, and in an alloy it also counts how the atoms share the space.", "Our own script averages the atoms' charges, and gives any maximum of the density on a bond between two like atoms of a non-metal or metalloid to those atoms.", "The remaining notes are on the crystal's structure and ground state.", "The gap in r²SCAN+rVV10 is typically 20 to 30% too narrow, by our tests."], "values": {"mean_charges_e": {"N": -1.14, "H": 0.23, "Zn": 1.39, "C": 0.28, "P": 3.87, "O": -1.52}, "charges_of_unlike_sites_e": {"H1": 0.53, "H2": 0.49, "H3": 0.14, "H4": 0.12, "H5": 0.12, "H6": 0.08, "H7": 0.08, "H8": 0.06, "H9": 0.07, "H10": 0.5, "H11": 0.07, "H12": 0.55, "O1": -1.53, "O2": -1.5, "O3": -1.52, "O4": -1.55, "O5": -1.54, "O6": -1.51, "O7": -1.5, "O8": -1.52}, "mean_basin_volumes_Å3": {"N": 10.2, "H": 4.2, "Zn": 10.9, "C": 7.6, "P": 2.8, "O": 16.1}}, "structure": {"cell": {"a": 5.033, "b": 10.618, "c": 10.592, "alpha": 67.48, "beta": 87.39, "gamma": 80.58}, "sites": [["N", "2i", 0.1575, 0.3768, 0.0886], ["N", "2i", 0.1438, 0.409, 0.6225], ["H", "2i", 0.0002, 0.3315, 0.1511], ["H", "2i", -0.0152, 0.3755, 0.6854], ["H", "2i", 0.0925, 0.2932, 0.9441], ["H", "2i", 0.1326, 0.2532, 0.5458], ["H", "2i", 0.1472, 0.5904, 0.6614], ["H", "2i", 0.2216, 0.4921, 0.204], ["H", "2i", 0.265, 0.4374, 0.8825], ["H", "2i", 0.3083, 0.3879, 0.4444], ["H", "2i", 0.2986, 0.5897, 0.5086], ["H", "2i", 0.3384, 0.314, 0.1252], ["H", "2i", 0.3264, 0.5584, 0.0341], ["H", "2i", 0.3308, 0.3636, 0.6774], ["Zn", "2i", 0.2142, 0.9873, 0.3595], ["Zn", "2i", 0.2883, 0.9966, 0.8586], ["C", "2i", 0.0996, 0.3944, 0.946], ["C", "2i", 0.1297, 0.3644, 0.5061], ["C", "2i", 0.1275, 0.5616, 0.5745], ["C", "2i", 0.1671, 0.5114, 0.0995], ["P", "2i", 0.2828, 0.8188, 0.1635], ["P", "2i", 0.3362, 0.8314, 0.6724], ["O", "2i", 0.0262, 0.1524, 0.8452], ["O", "2i", 0.165, 0.9533, 0.7064], ["O", "2i", 0.2341, 0.8414, 0.5343], ["O", "2i", 0.302, 0.6938, 0.7851], ["O", "2i", 0.3702, 0.6704, 0.2629], ["O", "2i", 0.4042, 0.8423, 0.0218], ["O", "2i", 0.3833, 0.9219, 0.2179], ["O", "2i", 0.3667, 0.1496, 0.3312]], "relaxed_in": "r²SCAN+rVV10", "starting_structure": "a measured one from the Crystallography Open Database"}, "ground_state": {"method": "r²SCAN+rVV10", "program": "our DFT code", "energy_above_hull_meV_per_atom": 82, "magnetic_order": "none"}, "run_times": {"this_property": ["Our DFT code, r²SCAN+rVV10 single point with Bader charges (60 atoms, 96 k-points): 40 s on 16 vCPUs (AMD EPYC)."]}}